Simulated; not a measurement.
{"series": "A molecule breaks one of its bonds on a bare surface (the surface: bare α-MoO₃(010))", "what_changes": "the etchant", "about": "These values are gathered from the members' own records, and the series may have further members that aren't given here. A pair of members is compared in the methods that have both. The methods disagree on it if two put it in opposite orders, each by more than any stated margin, and it's otherwise too close to tell if one is within that margin. Signs are counted likewise. A percentage is null where the mean size is within the margin. Agreement between methods doesn't show that they're right.", "quantities": [{"quantity": "the barrier from the lowest earlier minimum on the surface to the saddle, in eV", "methods_and_checks": ["Plane-wave PAW DFT on slabs in the DFT code, with no zero-point terms. A learned potential proposed the structures, r²SCAN+rVV10 converged them, and any other method is a single point on those. This sort of step hasn't been checked against measurements. Where 17 saddles from the same search were set against experiments, mostly for small molecules on silicon and metals, r²SCAN+rVV10's energy from the gas was off by 0.38 eV on average (70% of their mean size), and too low in 16. RPBE has no dispersion term, so can put a state that dispersion binds, as it does a large adsorbed molecule, far too high. The methods' agreement is therefore also counted without it."], "members": [{"member": "ClF₃", "note": "Its own record lists a doubt. Its path leads to ClF₂ (on 1 O) + F (on 1 Mo), in a form 0.61 eV above the lowest product found in r²SCAN+rVV10. The barrier to that one wasn't calculated.", "r²SCAN+rVV10": 0.45, "HSE06-D3(BJ)": 0.73, "rev-vdW-DF2": 0.39, "RPBE": 0.69, "ωB97M-V": 0.84}, {"member": "Cl₂", "note": "No path was found."}, {"member": "F₂", "note": "Its own record lists a doubt. Its path leads to F (near the surface, with no covalent bond to it) + F (on 1 Mo), in a form 1.42 eV above the lowest product found in r²SCAN+rVV10. The barrier to that one wasn't calculated.", "r²SCAN+rVV10": 0.72, "HSE06-D3(BJ)": 1.37, "rev-vdW-DF2": 0.66, "RPBE": 1.15, "ωB97M-V": 1.51}], "agreement": {"margin": 0.03, "all methods but RPBE": {"on_each_member's_sign": {"agree": 2, "disagree": 0}, "on_each_pair's_order": {"agree": 1, "disagree": 0}}, "all methods": {"on_each_member's_sign": {"agree": 2, "disagree": 0}, "on_each_pair's_order": {"agree": 1, "disagree": 0}}, "HSE06-D3(BJ) against r²SCAN+rVV10": {"on_each_member's_sign": {"agree": 2, "disagree": 0}, "on_each_pair's_order": {"agree": 1, "disagree": 0}, "mean_difference": 0.465, "mean_absolute_difference_as_percent_of_the_mean_size": 79.5, "mean_absolute_difference_in_changes_between_members_as_percent_of_their_mean_size": 137.0}, "rev-vdW-DF2 against r²SCAN+rVV10": {"on_each_member's_sign": {"agree": 2, "disagree": 0}, "on_each_pair's_order": {"agree": 1, "disagree": 0}, "mean_difference": -0.06, "mean_absolute_difference_as_percent_of_the_mean_size": 10.3, "mean_absolute_difference_in_changes_between_members_as_percent_of_their_mean_size": 0.0}, "ωB97M-V against r²SCAN+rVV10": {"on_each_member's_sign": {"agree": 2, "disagree": 0}, "on_each_pair's_order": {"agree": 1, "disagree": 0}, "mean_difference": 0.59, "mean_absolute_difference_as_percent_of_the_mean_size": 100.9, "mean_absolute_difference_in_changes_between_members_as_percent_of_their_mean_size": 148.1}, "RPBE against r²SCAN+rVV10": {"on_each_member's_sign": {"agree": 2, "disagree": 0}, "on_each_pair's_order": {"agree": 1, "disagree": 0}, "mean_difference": 0.335, "mean_absolute_difference_as_percent_of_the_mean_size": 57.3, "mean_absolute_difference_in_changes_between_members_as_percent_of_their_mean_size": 70.4}}}, {"quantity": "the largest rise on the whole way from the reactants to the products, any desorption included, in eV", "methods_and_checks": ["Plane-wave PAW DFT on slabs in the DFT code, with no zero-point terms. A learned potential proposed the structures, r²SCAN+rVV10 converged them, and any other method is a single point on those. This sort of step hasn't been checked against measurements. Where 17 saddles from the same search were set against experiments, mostly for small molecules on silicon and metals, r²SCAN+rVV10's energy from the gas was off by 0.38 eV on average (70% of their mean size), and too low in 16. RPBE has no dispersion term, so can put a state that dispersion binds, as it does a large adsorbed molecule, far too high. The methods' agreement is therefore also counted without it."], "members": [{"member": "ClF₃", "note": "Its own record lists a doubt. Its path leads to ClF₂ (on 1 O) + F (on 1 Mo), in a form 0.61 eV above the lowest product found in r²SCAN+rVV10. The barrier to that one wasn't calculated.", "r²SCAN+rVV10": 0.45, "HSE06-D3(BJ)": 0.73, "rev-vdW-DF2": 0.39, "RPBE": 0.99, "ωB97M-V": 0.84}, {"member": "Cl₂", "note": "No path was found."}, {"member": "F₂", "note": "Its own record lists a doubt. Its path leads to F (near the surface, with no covalent bond to it) + F (on 1 Mo), in a form 1.42 eV above the lowest product found in r²SCAN+rVV10. The barrier to that one wasn't calculated.", "r²SCAN+rVV10": 0.72, "HSE06-D3(BJ)": 1.37, "rev-vdW-DF2": 0.8, "RPBE": 1.32, "ωB97M-V": 1.51}], "agreement": {"margin": 0.03, "all methods but RPBE": {"on_each_member's_sign": {"agree": 2, "disagree": 0}, "on_each_pair's_order": {"agree": 1, "disagree": 0}}, "all methods": {"on_each_member's_sign": {"agree": 2, "disagree": 0}, "on_each_pair's_order": {"agree": 1, "disagree": 0}}, "HSE06-D3(BJ) against r²SCAN+rVV10": {"on_each_member's_sign": {"agree": 2, "disagree": 0}, "on_each_pair's_order": {"agree": 1, "disagree": 0}, "mean_difference": 0.465, "mean_absolute_difference_as_percent_of_the_mean_size": 79.5, "mean_absolute_difference_in_changes_between_members_as_percent_of_their_mean_size": 137.0}, "rev-vdW-DF2 against r²SCAN+rVV10": {"on_each_member's_sign": {"agree": 2, "disagree": 0}, "on_each_pair's_order": {"agree": 1, "disagree": 0}, "mean_difference": 0.01, "mean_absolute_difference_as_percent_of_the_mean_size": 12.0, "mean_absolute_difference_in_changes_between_members_as_percent_of_their_mean_size": 51.9}, "ωB97M-V against r²SCAN+rVV10": {"on_each_member's_sign": {"agree": 2, "disagree": 0}, "on_each_pair's_order": {"agree": 1, "disagree": 0}, "mean_difference": 0.59, "mean_absolute_difference_as_percent_of_the_mean_size": 100.9, "mean_absolute_difference_in_changes_between_members_as_percent_of_their_mean_size": 148.1}, "RPBE against r²SCAN+rVV10": {"on_each_member's_sign": {"agree": 2, "disagree": 0}, "on_each_pair's_order": {"agree": 1, "disagree": 0}, "mean_difference": 0.57, "mean_absolute_difference_as_percent_of_the_mean_size": 97.4, "mean_absolute_difference_in_changes_between_members_as_percent_of_their_mean_size": 22.2}}}, {"quantity": "the saddle's energy from the gas, in eV", "methods_and_checks": ["Plane-wave PAW DFT on slabs in the DFT code, with no zero-point terms. A learned potential proposed the structures, r²SCAN+rVV10 converged them, and any other method is a single point on those. This sort of step hasn't been checked against measurements. Where 17 saddles from the same search were set against experiments, mostly for small molecules on silicon and metals, r²SCAN+rVV10's energy from the gas was off by 0.38 eV on average (70% of their mean size), and too low in 16. RPBE has no dispersion term, so can put a state that dispersion binds, as it does a large adsorbed molecule, far too high. The methods' agreement is therefore also counted without it."], "members": [{"member": "ClF₃", "note": "Its own record lists a doubt. Its path leads to ClF₂ (on 1 O) + F (on 1 Mo), in a form 0.61 eV above the lowest product found in r²SCAN+rVV10. The barrier to that one wasn't calculated.", "r²SCAN+rVV10": 0.05, "HSE06-D3(BJ)": 0.51, "rev-vdW-DF2": 0.14, "RPBE": 0.99, "ωB97M-V": 0.5}, {"member": "Cl₂", "note": "No path was found."}, {"member": "F₂", "note": "Its own record lists a doubt. Its path leads to F (near the surface, with no covalent bond to it) + F (on 1 Mo), in a form 1.42 eV above the lowest product found in r²SCAN+rVV10. The barrier to that one wasn't calculated.", "r²SCAN+rVV10": 0.58, "HSE06-D3(BJ)": 1.32, "rev-vdW-DF2": 0.57, "RPBE": 1.27, "ωB97M-V": 1.42}], "agreement": {"margin": 0.03, "all methods but RPBE": {"on_each_member's_sign": {"agree": 2, "disagree": 0}, "on_each_pair's_order": {"agree": 1, "disagree": 0}}, "all methods": {"on_each_member's_sign": {"agree": 2, "disagree": 0}, "on_each_pair's_order": {"agree": 1, "disagree": 0}}, "HSE06-D3(BJ) against r²SCAN+rVV10": {"on_each_member's_sign": {"agree": 2, "disagree": 0}, "on_each_pair's_order": {"agree": 1, "disagree": 0}, "mean_difference": 0.6, "mean_absolute_difference_as_percent_of_the_mean_size": 190.5, "mean_absolute_difference_in_changes_between_members_as_percent_of_their_mean_size": 52.8}, "rev-vdW-DF2 against r²SCAN+rVV10": {"on_each_member's_sign": {"agree": 2, "disagree": 0}, "on_each_pair's_order": {"agree": 1, "disagree": 0}, "mean_difference": 0.04, "mean_absolute_difference_as_percent_of_the_mean_size": 15.9, "mean_absolute_difference_in_changes_between_members_as_percent_of_their_mean_size": 18.9}, "ωB97M-V against r²SCAN+rVV10": {"on_each_member's_sign": {"agree": 2, "disagree": 0}, "on_each_pair's_order": {"agree": 1, "disagree": 0}, "mean_difference": 0.645, "mean_absolute_difference_as_percent_of_the_mean_size": 204.8, "mean_absolute_difference_in_changes_between_members_as_percent_of_their_mean_size": 73.6}, "RPBE against r²SCAN+rVV10": {"on_each_member's_sign": {"agree": 2, "disagree": 0}, "on_each_pair's_order": {"agree": 1, "disagree": 0}, "mean_difference": 0.815, "mean_absolute_difference_as_percent_of_the_mean_size": 258.7, "mean_absolute_difference_in_changes_between_members_as_percent_of_their_mean_size": 47.2}}}, {"quantity": "the adsorption energy, in eV", "methods_and_checks": ["Plane-wave PAW DFT on slabs in the DFT code, with no zero-point terms. A learned potential proposed the structures, r²SCAN+rVV10 converged them, and any other method is a single point on those. This sort of step hasn't been checked against measurements. Where 17 saddles from the same search were set against experiments, mostly for small molecules on silicon and metals, r²SCAN+rVV10's energy from the gas was off by 0.38 eV on average (70% of their mean size), and too low in 16. RPBE has no dispersion term, so can put a state that dispersion binds, as it does a large adsorbed molecule, far too high. The methods' agreement is therefore also counted without it."], "members": [{"member": "ClF₃", "note": "Its own record lists a doubt.", "r²SCAN+rVV10": -0.4, "HSE06-D3(BJ)": -0.23, "rev-vdW-DF2": -0.25, "RPBE": 0.3, "ωB97M-V": -0.34}, {"member": "Cl₂", "note": "Its own record lists a doubt.", "r²SCAN+rVV10": -0.22, "HSE06-D3(BJ)": -0.22, "rev-vdW-DF2": -0.17, "RPBE": 0.16, "ωB97M-V": -0.2}, {"member": "F₂", "note": "Its own record lists a doubt.", "r²SCAN+rVV10": -0.14, "HSE06-D3(BJ)": -0.05, "rev-vdW-DF2": -0.09, "RPBE": 0.12, "ωB97M-V": -0.09}], "agreement": {"margin": 0.03, "all methods but RPBE": {"on_each_member's_sign": {"agree": 3, "disagree": 0}, "on_each_pair's_order": {"agree": 2, "disagree": 0, "too_close_to_tell": 1}}, "all methods": {"on_each_member's_sign": {"agree": 0, "disagree": 3}, "on_each_pair's_order": {"agree": 0, "disagree": 3}}, "HSE06-D3(BJ) against r²SCAN+rVV10": {"on_each_member's_sign": {"agree": 3, "disagree": 0}, "on_each_pair's_order": {"agree": 2, "disagree": 0, "too_close_to_tell": 1}, "mean_difference": 0.0867, "mean_absolute_difference_as_percent_of_the_mean_size": 34.2, "mean_absolute_difference_in_changes_between_members_as_percent_of_their_mean_size": 65.4}, "rev-vdW-DF2 against r²SCAN+rVV10": {"on_each_member's_sign": {"agree": 3, "disagree": 0}, "on_each_pair's_order": {"agree": 3, "disagree": 0}, "mean_difference": 0.0833, "mean_absolute_difference_as_percent_of_the_mean_size": 32.9, "mean_absolute_difference_in_changes_between_members_as_percent_of_their_mean_size": 38.5}, "ωB97M-V against r²SCAN+rVV10": {"on_each_member's_sign": {"agree": 3, "disagree": 0}, "on_each_pair's_order": {"agree": 3, "disagree": 0}, "mean_difference": 0.0433, "mean_absolute_difference_as_percent_of_the_mean_size": 17.1, "mean_absolute_difference_in_changes_between_members_as_percent_of_their_mean_size": 15.4}, "RPBE against r²SCAN+rVV10": {"on_each_member's_sign": {"agree": 0, "disagree": 3}, "on_each_pair's_order": {"agree": 0, "disagree": 3}, "mean_difference": 0.447, "mean_absolute_difference_as_percent_of_the_mean_size": 176.3, "mean_absolute_difference_in_changes_between_members_as_percent_of_their_mean_size": 169.2}}}, {"quantity": "the reaction energy, in eV", "methods_and_checks": ["Plane-wave PAW DFT on slabs in the DFT code, with no zero-point terms. A learned potential proposed the structures, r²SCAN+rVV10 converged them, and any other method is a single point on those. This sort of step hasn't been checked against measurements. Where 17 saddles from the same search were set against experiments, mostly for small molecules on silicon and metals, r²SCAN+rVV10's energy from the gas was off by 0.38 eV on average (70% of their mean size), and too low in 16. RPBE has no dispersion term, so can put a state that dispersion binds, as it does a large adsorbed molecule, far too high. The methods' agreement is therefore also counted without it. A member's note names its product. In a plain one just one of the gas's bonds has parted, no halogen has taken the site of one of the surface's anions, and no two of those have bonded. A product that has reacted further can lie far lower, and so doesn't compare with plain ones."], "members": [{"member": "ClF₃", "note": "Its own record lists a doubt. Its path ends as ClF₂ (on 1 O) + F (on 1 Mo). It's to the lowest product found. The path's own is +0.00 eV in r²SCAN+rVV10. The lowest product also has Mo61–O67 formed, which its energy includes. The lowest product found with no other bond of the gas parted is another form of ClF₂ (on 1 O) + F (on 1 Mo).", "r²SCAN+rVV10": -0.6, "HSE06-D3(BJ)": -0.17, "rev-vdW-DF2": -0.43, "RPBE": 0.49, "ωB97M-V": -0.22}, {"member": "Cl₂", "note": "Its own record lists a doubt. It ends as Cl (on 1 O) + Cl (on 2 Mo). It's to the lowest product found. The first search's product gives +1.98 eV in r²SCAN+rVV10. The lowest product also has Mo58–O64 formed, which its energy includes. The lowest product found is Cl (on 1 Mo) + Cl (on 1 O).", "r²SCAN+rVV10": 1.05, "HSE06-D3(BJ)": 1.41, "rev-vdW-DF2": 1.11, "RPBE": 2.15, "ωB97M-V": 1.52}, {"member": "F₂", "note": "Its own record lists a doubt. Its path ends as F (near the surface, with no covalent bond to it) + F (on 1 Mo). It's to the lowest product found, which is at another bond or site than the path. The path's own is +0.27 eV in r²SCAN+rVV10. The lowest product found is F (on 1 Mo) + F (on 1 O).", "r²SCAN+rVV10": -1.15, "HSE06-D3(BJ)": -0.7, "rev-vdW-DF2": -1.0, "RPBE": -0.31, "ωB97M-V": -0.72}], "agreement": {"margin": 0.03, "all methods but RPBE": {"on_each_member's_sign": {"agree": 3, "disagree": 0}, "on_each_pair's_order": {"agree": 3, "disagree": 0}}, "all methods": {"on_each_member's_sign": {"agree": 2, "disagree": 1}, "on_each_pair's_order": {"agree": 3, "disagree": 0}}, "HSE06-D3(BJ) against r²SCAN+rVV10": {"on_each_member's_sign": {"agree": 3, "disagree": 0}, "on_each_pair's_order": {"agree": 3, "disagree": 0}, "mean_difference": 0.413, "mean_absolute_difference_as_percent_of_the_mean_size": 44.3, "mean_absolute_difference_in_changes_between_members_as_percent_of_their_mean_size": 4.1}, "rev-vdW-DF2 against r²SCAN+rVV10": {"on_each_member's_sign": {"agree": 3, "disagree": 0}, "on_each_pair's_order": {"agree": 3, "disagree": 0}, "mean_difference": 0.127, "mean_absolute_difference_as_percent_of_the_mean_size": 13.6, "mean_absolute_difference_in_changes_between_members_as_percent_of_their_mean_size": 5.0}, "ωB97M-V against r²SCAN+rVV10": {"on_each_member's_sign": {"agree": 3, "disagree": 0}, "on_each_pair's_order": {"agree": 3, "disagree": 0}, "mean_difference": 0.427, "mean_absolute_difference_as_percent_of_the_mean_size": 45.7, "mean_absolute_difference_in_changes_between_members_as_percent_of_their_mean_size": 4.1}, "RPBE against r²SCAN+rVV10": {"on_each_member's_sign": {"agree": 2, "disagree": 1}, "on_each_pair's_order": {"agree": 3, "disagree": 0}, "mean_difference": 1.01, "mean_absolute_difference_as_percent_of_the_mean_size": 108.2, "mean_absolute_difference_in_changes_between_members_as_percent_of_their_mean_size": 11.8}}}]}